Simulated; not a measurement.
{"formula": "La3ScIn2", "space_group": "Ibam", "property": "orbital make-up of the electronic states", "method": {"name": "r²SCAN, with Löwdin's projections of the states", "program": "our DFT code", "known_error": "In our tests on 61 crystals, our DFT code and VASP agreed within 0.05 eV on a centre and 1 point on a share nine times in ten, but another choice of orbitals often changes a share by 10 to 60% of itself, and typically moves a centre by 0.1 eV, or by 0.3 for an early metal's d and 0.7 for a metal's p."}, "notes": ["Our DFT code projects the states on free atoms' orbitals, made orthogonal by Löwdin's method, and our own script averages over energy, so counts and shares are approximate.", "A shell's centre is the mean energy of the middle 80% of its filled states, over all its element's atoms, and its marks are the means around their 10% and 90% points. Its count includes its share of the bonds, so a formally empty shell has one too.", "Energies are from the Fermi level, and states are counted down to −12 eV, or −17 for La 5d, Sc 3d, In 5s and In 5p. A shell may have gaps between its marks, so its centre is a mean and needn't be a level. Weight in a distant band can pull a mark far out, and the centre too.", "Densities of states are of both spins, and are converged to about 5%, except beside narrow peaks and in dips. Those at the Fermi level are averaged over about 0.1 eV, so beside a steep edge they take in its tail.", "The rest of the states lies in shells that aren't named, such as most elements' outer s, or in no orbital, as between the atoms. Most metals' empty p shells aren't projected on, so their neighbours' counts and shares take in part of that weight.", "The d shells of La and Sc are wide enough to take in part of the neighbours' states, so their weight in the filled states and at the Fermi level can be too high.", "The f shell of La is empty in the free atom, so its count is mixed in from other states, and its weight in the filled states and at the Fermi level depends much on the projection.", "These states are calculated without spin–orbit coupling, which would split In 5p.", "The remaining notes are on the crystal's structure and ground state.", "r²SCAN can give a metal moments that are too large, or that the real one lacks, and can choose the wrong order."], "values": {"filled_shells": {"La 5d": {"electrons_per_atom": 2.1, "centre_eV": -1.22, "lower_mark_eV": -4.2, "upper_mark_eV": -0.2}, "La 4f": {"electrons_per_atom": 0.1, "centre_eV": -0.75, "lower_mark_eV": -2.6, "upper_mark_eV": -0.2}, "Sc 3d": {"electrons_per_atom": 1.6, "centre_eV": -0.93, "lower_mark_eV": -3.2, "upper_mark_eV": -0.2}, "In 5s": {"electrons_per_atom": 1.2, "centre_eV": -5.25, "lower_mark_eV": -5.8, "upper_mark_eV": -4.0}, "In 5p": {"electrons_per_atom": 2.4, "centre_eV": -1.14, "lower_mark_eV": -2.3, "upper_mark_eV": -0.4}}, "states_at_the_fermi_level_per_eV_per_atom": 0.59, "mean_states_per_eV_per_atom_in_ranges_from_the_fermi_level": {"−1.5 to 0 eV": 1.12, "−0.3 to 0 eV": 0.91, "0 to 0.3 eV": 0.65, "0 to 1.5 eV": 1.22}, "shares_at_the_fermi_level_percent": {"La 5d": 51, "In 5p": 21, "Sc 3d": 15, "La 4f": 5, "In 5s": 1, "the rest": 7}, "states_at_the_fermi_level_per_eV_per_atom_of_its_element": {"La 5d": 0.6, "La 4f": 0.064, "Sc 3d": 0.53, "In 5s": 0.015, "In 5p": 0.36}}, "structure": {"cell": {"a": 6.798, "b": 17.06, "c": 6.726}, "sites": [["La", "4a", 0, 0, 0.25], ["La", "8j", 0.2517, 0.1782, 0], ["Sc", "4b", 0.5, 0, 0.25], ["In", "8j", 0.2295, 0.3733, 0]], "relaxed_in": "r²SCAN", "starting_structure": "a calculated one from the Alexandria database"}, "ground_state": {"method": "r²SCAN", "program": "our DFT code", "energy_above_hull_meV_per_atom": 53, "magnetic_order": "ferromagnetic"}, "notes_on_the_results": {"notes": ["Within 1.5 eV of the Fermi level the density of states, per eV and atom and averaged over about 0.1 eV, is highest (1.82) at the upper end of that range. Within 1.5 eV of the Fermi level it is lowest (0.56) at +0.05 eV."]}, "run_times": {"this_property": ["Our DFT code, r²SCAN single point with density of states (12 atoms, 6×6×6 k-mesh, 11×11×11 k-mesh for the density of states, spin-polarised): 4.3 min on 16 vCPUs (Intel Xeon)."]}}